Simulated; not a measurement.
{"formula": "Rb2HfIBr5", "space_group": "I4mm", "property": "refractive index and optical absorption", "method": {"name": "r²SCAN with spin–orbit coupling, by independent particles, with the shift that would give HSE06's gap without the coupling, and without excitons, local fields or phonons", "program": "dft", "known_error": "In our tests it missed 15 measured gaps of compounds of Tl, Pb or Bi by 0.4 eV on average, mostly too low, and eight refractive indices were 4% too high."}, "notes": ["Each transition is smeared by 0.1 eV, which limits how well an onset is placed.", "The onsets share the error of HSE06's gap. In our tests on 150 semiconductors to which it gave 1 to 4 eV, HSE06 missed the measured gap by 0.3 eV on average, and was up to about 1 eV too narrow in ionic ones.", "The remaining notes are on the crystal's structure and ground state.", "The gap of a halide in r²SCAN+rVV10 is typically 25 to 35% too narrow, by our tests.", "With spin–orbit coupling a gap in r²SCAN+rVV10 is usually too narrow, so it needn't be nearer the real one than the gap without."], "structure": {"cell": {"a": 7.542, "c": 10.939}, "sites": [["Rb", "4b", 0, 0.5, 0], ["Hf", "2a", 0, 0, 0.2471], ["I", "2a", 0, 0, 0.5083], ["Br", "2a", 0, 0, 0.0088], ["Br", "8c", 0.2438, 0.2438, 0.2525]], "relaxed_in": "r²SCAN+rVV10", "starting_structure": "a calculated one from the Alexandria database"}, "values": {"refractive_index_at_long_wavelengths": 1.91, "electronic_permittivity": 3.64, "refractive_index_at_589_nm": 1.98, "refractive_index_at_589_nm_by_polarisation": {"across c": 1.96, "along c": 2.0}, "birefringence_at_long_wavelengths": 0.026, "birefringence_at_589_nm": 0.036, "abbe_number": 17, "onset_of_direct_absorption_at_1_per_μm_eV": 3.53, "onset_above_band_gap_eV": 0.14, "onset_of_direct_absorption_at_10_per_μm_eV": 3.88, "direct_absorption_at_589_nm_per_μm": 0, "efficiency_of_an_ideal_solar_cell_0.5_μm_thick_by_direct_absorption_percent": 1.2}, "ground_state": {"method": "r²SCAN+rVV10", "program": "dft", "energy_above_hull_meV_per_atom": 8, "magnetic_order": "none"}, "notes_on_the_results": {"notes": ["Every transition is moved up by 0.67 eV, which without the coupling would make the least direct gap 3.70 eV, as in HSE06. The coupling narrows r²SCAN's least direct gap by 0.30 eV, to 2.72 eV, which the shift makes 3.40 eV. It narrows r²SCAN's band gap by 0.30 eV, and the same change turns the 3.70 eV in HSE06 into 3.40 eV.", "Some polarisation reaches 1 per μm at 3.47 eV, and at 3.60 eV all of them do, a spread of 0.13 eV. By axis, it is first reached at 3.60 eV across c and 3.47 eV along c.", "Up to 10 eV, the mean ε₂, smoothed by 0.1 eV, has peaks of 3.3 at 5.1 eV and 5.2 at 8.9 eV.", "Without the coupling, by the same functional and shift, absorption would reach 1 per μm at 3.70 eV, which is at its band gap of 3.70 eV; the spread between polarisations would be 0.14 eV; the index at 589 nm would be 1.97; the Abbe number would be 18.0; a film's efficiency would be 0.5%."]}, "run_times": {"this_property": ["r²SCAN single point, 2 runs (9 atoms): 13 s (3×3×3 k-mesh) and 16 s (5×5×5 k-mesh) on 4 vCPUs (Intel Xeon).", "r²SCAN single point with band energies, 2 runs (9 atoms, 3×3×3 k-mesh): 10 s (bands at 3 k-points) and 24 s (bands at 42 k-points) on 4 vCPUs (Intel Xeon).", "HSE06 single point with band energies (9 atoms, 16 k-points, bands at 2 k-points): 9 s on 16 vCPUs (AMD EPYC).", "r²SCAN+SOC single point with band energies (9 atoms, 3×3×3 k-mesh, with a search for the band edges over many further k-points): 8 s on 16 vCPUs (AMD EPYC).", "r²SCAN+SOC single point with independent-particle optics (9 atoms, 75 k-points, 4,800-point k-mesh for the optics, 214 bands): 7.2 min on 16 vCPUs (AMD EPYC).", "r²SCAN single point with independent-particle optics (9 atoms, 75 k-points, 4,800-point k-mesh for the optics, 107 bands): 2.1 min on 16 vCPUs (Intel Xeon).", "r²SCAN single point with independent-particle optics (9 atoms, 75 k-points, 107 bands, k·p interpolation between the k-points): 49 s on 4 vCPUs (Intel Xeon).", "Together these used 2.7 vCPU-hours."]}}